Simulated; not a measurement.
{"formula": "BaCaHfSnO6", "space_group": "F-43m", "property": "Mössbauer parameters", "of": {"nucleus": "119Sn"}, "method": {"name": "r²SCAN", "program": "dft", "known_error": "In our tests its isomer shifts missed 27 measured ones by 0.12 mm/s on average, and its splittings were typically a quarter off, and too large for tin(II)."}, "notes": ["The parameters are for atoms at rest. Velocities are for the γ ray of 23.87 keV.", "The isomer shift is against CaSnO₃ or SnO₂, from the density at the nucleus by a straight line that is fitted to the measured shifts of 27 sites. How well it ranks similar crystals hasn't been tested.", "The values leave out spin–orbit coupling.", "The remaining notes are on the crystal's structure and ground state.", "The gap in r²SCAN is typically 20 to 30% too narrow, by our tests."], "values": {"sites": {"Sn": {"isomer_shift_mm_per_s": -0.02, "quadrupole_splitting_mm_per_s": 0}}}, "structure": {"cell": {"a": 8.205}, "sites": [["Ba", "4a", 0, 0, 0], ["Ca", "4b", 0.5, 0.5, 0.5], ["Hf", "4c", 0.25, 0.25, 0.25], ["Sn", "4d", 0.75, 0.75, 0.75], ["O", "24g", -0.0009, 0.25, 0.25]], "relaxed_in": "r²SCAN", "starting_structure": "a calculated one from the Alexandria database"}, "ground_state": {"method": "r²SCAN", "program": "dft", "energy_above_hull_meV_per_atom": 90, "magnetic_order": "none"}, "notes_on_the_results": {"notes": ["By Löwdin's projections, Sn's valence shell holds 0.76 s and 1.54 p electrons. These counts move charge from anions to cations, so they compare only between sites with like neighbours, and to about 0.03 electron. In a few test crystals an s electron was worth about +3.6 mm/s of shift, and a p electron −0.4."]}, "run_times": {"this_property": ["r²SCAN single point with electric field gradients (10 atoms, 7×7×7 k-mesh): 8 s on 4 vCPUs (AMD EPYC).", "r²SCAN single point (10 atoms, 7×7×7 k-mesh): 11 s on 4 vCPUs (AMD EPYC).", "Together these used 76 vCPU-seconds."]}}